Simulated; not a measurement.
{"formula": "Mg3Rh2Cd3", "space_group": "P-62m", "property": "plasma frequency and Fermi velocity", "method": {"name": "r²SCAN", "program": "The DFT code and BoltzTraP2 26.3.1", "known_error": "In our tests on 28 metals, its plasma frequencies missed the measured ones by 13% in the median and were mostly too high, most of all in the magnets Fe and FeSn, at 1.7 and 2.6 times the measured."}, "notes": ["BoltzTraP2 interpolated the bands from 132 irreducible k-points. The sums over the Fermi surface are at 300 K, without spin–orbit coupling. The plasma frequency is Drude's, unscreened. All electrons are taken to have one mean free path λ, which isn't calculated. Correlations that make electrons heavier are left out."], "values": {"plasma_frequency_eV": 5.35, "rms_fermi_velocity_1e5_m_per_s": 7.19, "resistivity_times_mean_free_path_1e-16_ohm_m2": 13.6, "lowest_plasma_frequency_eV": 4.24, "highest_plasma_frequency_eV": 5.83, "resistivity_times_mean_free_path_along_best_axis_1e-16_ohm_m2": 12.1, "resistivity_times_mean_free_path_along_worst_axis_1e-16_ohm_m2": 18.2}, "structure": {"cell": {"a": 7.265, "c": 3.174}, "sites": [["Mg", "3f", 0.4204, 0, 0], ["Rh", "2d", "1/3", "2/3", 0.5], ["Cd", "3g", 0.7637, 0, 0.5]], "relaxed_in": "r²SCAN", "starting_structure": "a calculated one from the Alexandria database"}, "ground_state": {"method": "r²SCAN", "program": "dft", "energy_above_hull_meV_per_atom": 22, "magnetic_order": "none"}, "notes_on_the_results": {"notes": ["The plasma frequency is 5.83 eV in the ab plane and 4.24 along c, with a root mean square of 5.35. On their own k-mesh, these sums have 0.38 states per eV and atom at the Fermi level.", "The resistivity times λ is 12.1 × 10⁻¹⁶ Ω m² in the ab plane and 18.2 along c, with a harmonic mean of 13.6."]}, "run_times": {"this_property": ["r²SCAN single point with band energies, 2 runs (8 atoms, 432 k-points): 24 s (bands at 64 k-points) and 54 s (bands at 132 k-points) on 4 vCPUs (Intel Xeon).", "r²SCAN single point with band energies (8 atoms, 432 k-points, bands at 320 k-points): 28 s on 16 vCPUs (Intel Xeon).", "BoltzTraP2, band interpolation and Boltzmann transport, 2 runs (8 atoms, 5 bands): 11 s (64 irreducible k-points) and 11 s (132 irreducible k-points) on 4 vCPUs (AMD EPYC).", "Together these used 14 vCPU-minutes."]}}